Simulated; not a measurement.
{"material": "amorphous Sn₀.₉Ta₀.₁O₂.₀₅ on GaN", "family": "amorphous insulators on GaN and silicon carbide", "design": {"channel": "GaN", "host": "Sn", "guest": "Ta", "share": 0.1, "nitrogen": 0}, "what": "one periodic stack of amorphous Sn₀.₉Ta₀.₁O₂.₀₅ and GaN(0001), with two interfaces", "formula": "Ga120Sn34Ta4H18N120O87", "method": "Quenched from the melt with the learned potential PET-MAD, and partly relaxed in r²SCAN with the channel's inner planes held. The barriers use this stack's line-up, HSE06 edges for the channel, and dielectric-dependent PBE0 edges for the vibrating glass. The channel is two mirrored halves, whose backs are capped with hydrogen and face each other across a gap.", "check_against_measurements": {"summary": "Barriers for holes were compared with 18 photoemission values from three groups, mostly of simple oxides on GaN. A change of insulator within one group's values was 0.63 eV off, against 1.03 eV for predicting no change, but among the metal oxides alone it was hardly better than predicting no change. Barriers for electrons failed the same check (1.6 eV off, no better than no change), and oxynitrides, the interface's own dipole and the other properties are unchecked.", "properties": {"barrier for holes": {"bar": "missed, with an error in a change of 0.63 eV, where 0.5 was allowed and predicting no change gives 1.03", "least_change_taken_as_resolved": "0.65 eV"}}, "failed": {"barrier for electrons": "an error in a change of 1.63 eV, against a bar of 0.50 and 1.60 for predicting no change"}}, "known_limit": "Against 12 measured cases on GaN and SiC, ten of this method's conduction edges were within about 0.8 eV, as often high as low. MgO's was about 3 eV too low, and that of an oxide of Al and Ti 1.5 eV too high. So a change in the barrier for electrons between insulators was no better than predicting none.", "caveats": ["By our own rule, a cell is partly crystallised if its cations' strongest Bragg peak is over half a perfect crystal's. Glassy ones have 0.15 to 0.4 of it, and some lie between.", "The hybrid's gaps of these glasses can miss those of real films by about 2 eV either way. Silica's is 9.9 eV against a measured 8.9 (Afanas'ev and Stesmans, 2000), and MgO's barriers on GaN are 2.3 eV for holes and 0.1 for electrons, against a measured 1.2 and 2.8 (Supardan and colleagues, 2019)."], "quench_ps": 13.8, "partly_crystallised": false, "strongest_bragg_peak_of_the_cations": 0.42, "barriers_ev": {"electrons": -0.621, "holes": 0.878}, "r2scan_gap_at_one_k_point_ev": 1.521, "largest_force_left_ev_angstrom": 0.067, "structure_from_learned_potential": {"lattice_angstrom": [[9.567, 5.524, 0.0], [-9.567, 5.524, 0.0], [0.0, 0.0, 48.687]], "sites_fractional": [["Ga", 0.9996, 0.4999, 0.5757], ["Ga", 0.1633, 0.8306, 0.5758], ["Ga", 0.004, 0.0019, 0.5771], ["Ga", 0.166, 0.3335, 0.5771], ["Ga", 0.3309, 0.6659, 0.5768], ["Ga", 0.336, 0.1702, 0.5761], ["Ga", 0.5014, 0.5039, 0.576], ["Ga", 0.6705, 0.8357, 0.5731], ["Ga", 0.5019, 0.9954, 0.5788], ["Ga", 0.6667, 0.3364, 0.5742], ["Ga", 0.8342, 0.6672, 0.5764], ["Ga", 0.8344, 0.1685, 0.5765], ["N", 0.1649, 0.6656, 0.5623], ["N", 0.3354, 0.9994, 0.5652], ["N", 0.1696, 0.1685, 0.5627], ["N", 0.3333, 0.5003, 0.5636], ["N", 0.4997, 0.8317, 0.5629], ["N", 0.5, 0.3365, 0.5625], ["N", 0.6689, 0.6669, 0.5624], ["N", 0.8388, 0.006, 0.5628], ["N", 0.6643, 0.1647, 0.5638], ["N", 0.834, 0.502, 0.5622], ["N", 0.999, 0.8335, 0.5629], ["N", 0.9991, 0.3339, 0.5632], ["Ga", 0.1664, 0.6663, 0.5228], ["Ga", 0.334, 1.0, 0.5239], ["Ga", 0.1669, 0.167, 0.5232], ["Ga", 0.333, 0.4999, 0.5234], ["Ga", 0.4991, 0.833, 0.523], ["Ga", 0.4996, 0.3338, 0.5227], ["Ga", 0.6671, 0.666, 0.5226], ["Ga", 0.8353, 0.0017, 0.5229], ["Ga", 0.6661, 0.1656, 0.5234], ["Ga", 0.8339, 0.5008, 0.5227], ["Ga", 0.9996, 0.8335, 0.5231], ["Ga", 0.0, 0.3334, 0.5232], ["N", 0.0, 0.5, 0.5098], ["N", 0.1667, 0.8333, 0.5098], ["N", 0.0, 0.0, 0.5098], ["N", 0.1667, 0.3333, 0.5098], ["N", 0.3333, 0.6667, 0.5098], ["N", 0.3333, 0.1667, 0.5098], ["N", 0.5, 0.5, 0.5098], ["N", 0.6667, 0.8333, 0.5098], ["N", 0.5, 0.0, 0.5098], ["N", 0.6667, 0.3333, 0.5098], ["N", 0.8333, 0.6667, 0.5098], ["N", 0.8333, 0.1667, 0.5098], ["Ga", 0.0, 0.5, 0.4696], ["Ga", 0.1667, 0.8333, 0.4696], ["Ga", 0.0, 0.0, 0.4696], ["Ga", 0.1667, 0.3333, 0.4696], ["Ga", 0.3333, 0.6667, 0.4696], ["Ga", 0.3333, 0.1667, 0.4696], ["Ga", 0.5, 0.5, 0.4696], ["Ga", 0.6667, 0.8333, 0.4696], ["Ga", 0.5, 0.0, 0.4696], ["Ga", 0.6667, 0.3333, 0.4696], ["Ga", 0.8333, 0.6667, 0.4696], ["Ga", 0.8333, 0.1667, 0.4696], ["N", 0.1667, 0.6667, 0.4564], ["N", 0.3333, 1.0, 0.4564], ["N", 0.1667, 0.1667, 0.4564], ["N", 0.3333, 0.5, 0.4564], ["N", 0.5, 0.8333, 0.4564], ["N", 0.5, 0.3333, 0.4564], ["N", 0.6667, 0.6667, 0.4564], ["N", 0.8333, 1.0, 0.4564], ["N", 0.6667, 0.1667, 0.4564], ["N", 0.8333, 0.5, 0.4564], ["N", 0.0, 0.8333, 0.4564], ["N", 1.0, 0.3333, 0.4564], ["Ga", 0.1667, 0.6667, 0.4163], ["Ga", 0.3333, 1.0, 0.4163], ["Ga", 0.1667, 0.1667, 0.4163], ["Ga", 0.3333, 0.5, 0.4163], ["Ga", 0.5, 0.8333, 0.4163], ["Ga", 0.5, 0.3333, 0.4163], ["Ga", 0.6667, 0.6667, 0.4163], ["Ga", 0.8333, 1.0, 0.4163], ["Ga", 0.6667, 0.1667, 0.4163], ["Ga", 0.8333, 0.5, 0.4163], ["Ga", 0.0, 0.8333, 0.4163], ["Ga", 1.0, 0.3333, 0.4163], ["N", 0.0, 0.5, 0.4031], ["N", 0.1667, 0.8333, 0.4031], ["N", 0.0, 0.0, 0.4031], ["N", 0.1667, 0.3333, 0.4031], ["N", 0.3333, 0.6667, 0.4031], ["N", 0.3333, 0.1667, 0.4031], ["N", 0.5, 0.5, 0.4031], ["N", 0.6667, 0.8333, 0.4031], ["N", 0.5, 0.0, 0.4031], ["N", 0.6667, 0.3333, 0.4031], ["N", 0.8333, 0.6667, 0.4031], ["N", 0.8333, 0.1667, 0.4031], ["Ga", 0.0, 0.5, 0.3629], ["Ga", 0.1667, 0.8333, 0.3629], ["Ga", 0.0, 0.0, 0.3629], ["Ga", 0.1667, 0.3333, 0.3629], ["Ga", 0.3333, 0.6667, 0.3629], ["Ga", 0.3333, 0.1667, 0.3629], ["Ga", 0.5, 0.5, 0.3629], ["Ga", 0.6667, 0.8333, 0.3629], ["Ga", 0.5, 0.0, 0.3629], ["Ga", 0.6667, 0.3333, 0.3629], ["Ga", 0.8333, 0.6667, 0.3629], ["Ga", 0.8333, 0.1667, 0.3629], ["N", 0.1667, 0.6667, 0.3498], ["N", 0.3333, 1.0, 0.3498], ["N", 0.1667, 0.1667, 0.3498], ["N", 0.3333, 0.5, 0.3498], ["N", 0.5, 0.8333, 0.3498], ["N", 0.5, 0.3333, 0.3498], ["N", 0.6667, 0.6667, 0.3498], ["N", 0.8333, 1.0, 0.3498], ["N", 0.6667, 0.1667, 0.3498], ["N", 0.8333, 0.5, 0.3498], ["N", 0.0, 0.8333, 0.3498], ["N", 1.0, 0.3333, 0.3498], ["H", 0.3333, 1.0, 0.3288], ["H", 0.1667, 0.1667, 0.3288], ["H", 0.3333, 0.5, 0.3288], ["H", 0.5, 0.8333, 0.3288], ["H", 0.6667, 0.6667, 0.3288], ["H", 0.6667, 0.1667, 0.3288], ["H", 0.8333, 0.5, 0.3288], ["H", 0.0, 0.8333, 0.3288], ["H", 1.0, 0.3333, 0.3288], ["Ga", 0.0006, 0.503, 0.0017], ["Ga", 0.1707, 0.8362, 0.9995], ["Ga", 0.9982, 0.9976, 0.0023], ["Ga", 0.1687, 0.3322, 0.9989], ["Ga", 0.3367, 0.6675, 0.9991], ["Ga", 0.3373, 0.1682, 0.0], ["Ga", 0.5002, 0.5004, 0.9997], ["Ga", 0.6679, 0.832, 0.9998], ["Ga", 0.5013, 0.0002, 0.9998], ["Ga", 0.6684, 0.3298, 1.0], ["Ga", 0.8322, 0.6671, 0.0003], ["Ga", 0.8383, 0.1687, 0.9995], ["N", 0.1711, 0.6693, 0.013], ["N", 0.3357, 0.0019, 0.0133], ["N", 0.1683, 0.1658, 0.013], ["N", 0.3319, 0.4995, 0.0131], ["N", 0.501, 0.8337, 0.0128], ["N", 0.5035, 0.335, 0.0129], ["N", 0.6653, 0.6656, 0.0138], ["N", 0.8311, 0.0007, 0.014], ["N", 0.6694, 0.1648, 0.0133], ["N", 0.832, 0.499, 0.0138], ["N", 0.0027, 0.831, 0.0135], ["N", 0.0039, 0.3357, 0.0127], ["Ga", 0.168, 0.6675, 0.0531], ["Ga", 0.3337, 0.0002, 0.0531], ["Ga", 0.1673, 0.167, 0.0531], ["Ga", 0.333, 0.5, 0.0529], ["Ga", 0.5003, 0.8333, 0.0528], ["Ga", 0.5009, 0.334, 0.053], ["Ga", 0.6663, 0.6664, 0.0533], ["Ga", 0.8322, 1.0, 0.0535], ["Ga", 0.6672, 0.1663, 0.0531], ["Ga", 0.8327, 0.4998, 0.0534], ["Ga", 0.0005, 0.8323, 0.0533], ["Ga", 0.0007, 0.3332, 0.053], ["N", 0.0, 0.5, 0.0665], ["N", 0.1667, 0.8333, 0.0665], ["N", 0.0, 0.0, 0.0665], ["N", 0.1667, 0.3333, 0.0665], ["N", 0.3333, 0.6667, 0.0665], ["N", 0.3333, 0.1667, 0.0665], ["N", 0.5, 0.5, 0.0665], ["N", 0.6667, 0.8333, 0.0665], ["N", 0.5, 0.0, 0.0665], ["N", 0.6667, 0.3333, 0.0665], ["N", 0.8333, 0.6667, 0.0665], ["N", 0.8333, 0.1667, 0.0665], ["Ga", 0.0, 0.5, 0.1067], ["Ga", 0.1667, 0.8333, 0.1067], ["Ga", 0.0, 0.0, 0.1067], ["Ga", 0.1667, 0.3333, 0.1067], ["Ga", 0.3333, 0.6667, 0.1067], ["Ga", 0.3333, 0.1667, 0.1067], ["Ga", 0.5, 0.5, 0.1067], ["Ga", 0.6667, 0.8333, 0.1067], ["Ga", 0.5, 0.0, 0.1067], ["Ga", 0.6667, 0.3333, 0.1067], ["Ga", 0.8333, 0.6667, 0.1067], ["Ga", 0.8333, 0.1667, 0.1067], ["N", 0.1667, 0.6667, 0.1198], ["N", 0.3333, 1.0, 0.1198], ["N", 0.1667, 0.1667, 0.1198], ["N", 0.3333, 0.5, 0.1198], ["N", 0.5, 0.8333, 0.1198], ["N", 0.5, 0.3333, 0.1198], ["N", 0.6667, 0.6667, 0.1198], ["N", 0.8333, 1.0, 0.1198], ["N", 0.6667, 0.1667, 0.1198], ["N", 0.8333, 0.5, 0.1198], ["N", 0.0, 0.8333, 0.1198], ["N", 1.0, 0.3333, 0.1198], ["Ga", 0.1667, 0.6667, 0.16], ["Ga", 0.3333, 1.0, 0.16], ["Ga", 0.1667, 0.1667, 0.16], ["Ga", 0.3333, 0.5, 0.16], ["Ga", 0.5, 0.8333, 0.16], ["Ga", 0.5, 0.3333, 0.16], ["Ga", 0.6667, 0.6667, 0.16], ["Ga", 0.8333, 1.0, 0.16], ["Ga", 0.6667, 0.1667, 0.16], ["Ga", 0.8333, 0.5, 0.16], ["Ga", 0.0, 0.8333, 0.16], ["Ga", 1.0, 0.3333, 0.16], ["N", 0.0, 0.5, 0.1732], ["N", 0.1667, 0.8333, 0.1732], ["N", 0.0, 0.0, 0.1732], ["N", 0.1667, 0.3333, 0.1732], ["N", 0.3333, 0.6667, 0.1732], ["N", 0.3333, 0.1667, 0.1732], ["N", 0.5, 0.5, 0.1732], ["N", 0.6667, 0.8333, 0.1732], ["N", 0.5, 0.0, 0.1732], ["N", 0.6667, 0.3333, 0.1732], ["N", 0.8333, 0.6667, 0.1732], ["N", 0.8333, 0.1667, 0.1732], ["Ga", 0.0, 0.5, 0.2134], ["Ga", 0.1667, 0.8333, 0.2134], ["Ga", 0.0, 0.0, 0.2134], ["Ga", 0.1667, 0.3333, 0.2134], ["Ga", 0.3333, 0.6667, 0.2134], ["Ga", 0.3333, 0.1667, 0.2134], ["Ga", 0.5, 0.5, 0.2134], ["Ga", 0.6667, 0.8333, 0.2134], ["Ga", 0.5, 0.0, 0.2134], ["Ga", 0.6667, 0.3333, 0.2134], ["Ga", 0.8333, 0.6667, 0.2134], ["Ga", 0.8333, 0.1667, 0.2134], ["N", 0.1667, 0.6667, 0.2265], ["N", 0.3333, 1.0, 0.2265], ["N", 0.1667, 0.1667, 0.2265], ["N", 0.3333, 0.5, 0.2265], ["N", 0.5, 0.8333, 0.2265], ["N", 0.5, 0.3333, 0.2265], ["N", 0.6667, 0.6667, 0.2265], ["N", 0.8333, 1.0, 0.2265], ["N", 0.6667, 0.1667, 0.2265], ["N", 0.8333, 0.5, 0.2265], ["N", 0.0, 0.8333, 0.2265], ["N", 1.0, 0.3333, 0.2265], ["H", 0.3333, 1.0, 0.2475], ["H", 0.1667, 0.1667, 0.2475], ["H", 0.3333, 0.5, 0.2475], ["H", 0.5, 0.8333, 0.2475], ["H", 0.6667, 0.6667, 0.2475], ["H", 0.6667, 0.1667, 0.2475], ["H", 0.8333, 0.5, 0.2475], ["H", 0.0, 0.8333, 0.2475], ["H", 1.0, 0.3333, 0.2475], ["O", 0.848, 0.3091, 0.9175], ["O", 0.7123, 0.126, 0.6656], ["O", 0.3083, 0.6304, 0.8587], ["O", 0.5947, 0.0862, 0.8166], ["O", 0.2965, 0.6491, 0.6132], ["Sn", 0.4259, 0.5559, 0.8389], ["O", 0.3921, 0.3618, 0.7243], ["O", 0.7122, 0.9772, 0.9221], ["O", 0.0878, 0.0951, 0.6708], ["Ta", 0.1156, 0.5356, 0.8434], ["Sn", 0.1656, 0.6657, 0.9396], ["Sn", 0.6952, 0.7288, 0.7403], ["O", 0.5271, 0.8825, 0.8517], ["O", 0.7901, 0.7219, 0.7054], ["Sn", 0.7894, 0.538, 0.692], ["O", 0.5585, 0.7766, 0.7288], ["Sn", 0.6139, 0.5408, 0.8846], ["Sn", 0.4729, 0.8779, 0.745], ["Sn", 0.8831, 0.0966, 0.8457], ["O", 0.8673, 0.4699, 0.6601], ["O", 0.299, 0.7766, 0.7232], ["Ta", 0.8414, 0.9024, 0.9356], ["O", 0.8556, 0.1812, 0.9614], ["O", 0.1545, 0.5031, 0.9214], ["O", 0.539, 0.7773, 0.6518], ["O", 0.3284, 0.3089, 0.66], ["O", 0.7855, 0.9618, 0.8132], ["Sn", 0.0307, 0.2985, 0.9299], ["O", 0.3575, 0.1782, 0.9621], ["Sn", 0.077, 0.3602, 0.7931], ["O", 0.9714, 0.6024, 0.9136], ["O", 0.6833, 0.4389, 0.9113], ["O", 0.0333, 0.0034, 0.6137], ["O", 0.3973, 0.2385, 0.7708], ["O", 0.4704, 0.4203, 0.8557], ["Sn", 0.5072, 0.3583, 0.638], ["O", 0.9746, 0.4075, 0.8656], ["O", 0.564, 0.0555, 0.7226], ["O", 0.1196, 0.1563, 0.7268], ["O", 0.1877, 0.2991, 0.9065], ["O", 0.3479, 0.2027, 0.6141], ["O", 0.7082, 0.8468, 0.61], ["Sn", 0.1075, 0.1022, 0.8889], ["O", 0.6954, 0.336, 0.77], ["Ta", 0.9963, 0.6498, 0.635], ["Sn", 0.3293, 0.3163, 0.9359], ["Sn", 0.1418, 0.7459, 0.7022], ["O", 0.8386, 0.6659, 0.6152], ["O", 0.581, 0.2521, 0.6587], ["O", 0.9585, 0.4862, 0.6133], ["O", 0.9552, 0.8459, 0.9179], ["O", 0.6418, 0.5327, 0.6623], ["Sn", 0.8206, 0.4165, 0.8846], ["O", 0.8072, 0.1602, 0.6153], ["O", 0.4517, 0.4912, 0.9122], ["O", 0.8952, 0.2435, 0.8174], ["O", 0.1662, 0.3088, 0.961], ["Sn", 0.7684, 0.2947, 0.6384], ["O", 0.0529, 0.525, 0.8077], ["O", 0.8219, 0.6001, 0.8701], ["O", 0.0784, 0.1912, 0.856], ["O", 0.963, 0.587, 0.7126], ["Sn", 0.818, 0.5054, 0.944], ["O", 0.1062, 0.9443, 0.8696], ["O", 0.2768, 0.13, 0.9138], ["O", 0.3428, 0.6779, 0.9603], ["Sn", 0.5722, 0.1114, 0.8577], ["Ta", 0.5277, 0.1071, 0.6884], ["Sn", 0.6843, 0.1353, 0.9375], ["Sn", 0.6806, 0.6957, 0.6376], ["O", 0.5071, 0.0181, 0.9619], ["O", 0.4042, 0.8459, 0.7826], ["O", 0.1152, 0.9098, 0.703], ["O", 0.9473, 0.9603, 0.9669], ["O", 0.4215, 0.9385, 0.6704], ["O", 0.6513, 0.358, 0.7101], ["O", 0.2023, 0.846, 0.9616], ["Sn", 0.8809, 0.0439, 0.7754], ["O", 0.4631, 0.7753, 0.9048], ["O", 0.6712, 0.0035, 0.7714], ["O", 0.5289, 0.5234, 0.6144], ["O", 0.531, 0.1051, 0.9118], ["O", 0.8672, 0.8935, 0.7529], ["O", 0.8033, 0.8859, 0.6589], ["Sn", 0.2603, 0.2129, 0.6975], ["O", 0.0822, 0.1666, 0.7873], ["O", 0.1666, 0.6994, 0.6611], ["O", 0.2317, 0.4343, 0.7669], ["O", 0.1268, 0.7002, 0.8624], ["Sn", 0.6541, 0.8708, 0.8839], ["O", 0.5111, 0.9613, 0.6167], ["Sn", 0.4971, 0.6628, 0.937], ["O", 0.8483, 0.9366, 0.8713], ["Sn", 0.3519, 0.0208, 0.9352], ["O", 0.7382, 0.1, 0.8712], ["O", 0.4638, 0.4902, 0.9625], ["O", 0.9694, 0.0904, 0.9193], ["Sn", 0.2449, 0.2678, 0.7579], ["O", 0.9085, 0.241, 0.7656], ["O", 0.3736, 0.9945, 0.8646], ["Sn", 0.3389, 0.8091, 0.8767], ["Sn", 0.5595, 0.3575, 0.7467], ["O", 0.6583, 0.806, 0.9623], ["O", 0.3782, 0.126, 0.6977], ["O", 0.9982, 0.5335, 0.9643], ["Sn", 0.3645, 0.7891, 0.6417], ["O", 0.6494, 0.556, 0.7571], ["O", 0.5074, 0.6805, 0.8072], ["O", 0.6649, 0.3142, 0.8592], ["O", 0.2449, 0.8298, 0.9118], ["Sn", 0.5599, 0.8807, 0.8088], ["Sn", 0.6898, 0.9746, 0.639], ["Sn", 0.1651, 0.1764, 0.6328], ["O", 0.6827, 0.7309, 0.9142], ["Sn", 0.9508, 0.8936, 0.6842], ["O", 0.1333, 0.7895, 0.613], ["Sn", 0.0007, 0.7609, 0.8857], ["Sn", 0.734, 0.207, 0.7877], ["O", 0.1431, 0.319, 0.6139], ["O", 0.5951, 0.6871, 0.8635], ["O", 0.2123, 0.4387, 0.8274], ["O", 0.9334, 0.7232, 0.6641], ["O", 0.6946, 0.3209, 0.9624], ["O", 0.6561, 0.3423, 0.6119], ["O", 0.806, 0.6525, 0.9633]]}, "structure_after_r2scan": {"lattice_angstrom": [[9.567, 5.524, 0.0], [-9.567, 5.524, 0.0], [0.0, 0.0, 48.687]], "sites_fractional": [["Ga", 0.998, 0.4986, 0.5759], ["Ga", 0.1619, 0.8292, 0.576], ["Ga", 0.0028, 0.0007, 0.5771], ["Ga", 0.1646, 0.3323, 0.5773], ["Ga", 0.3294, 0.664, 0.5766], ["Ga", 0.3347, 0.169, 0.576], ["Ga", 0.5001, 0.5022, 0.576], ["Ga", 0.6692, 0.8343, 0.5731], ["Ga", 0.5002, 0.9939, 0.5788], ["Ga", 0.6652, 0.3347, 0.5745], ["Ga", 0.8329, 0.6662, 0.5764], ["Ga", 0.8328, 0.167, 0.5767], ["N", 0.1636, 0.6643, 0.5625], ["N", 0.3341, 0.9981, 0.5654], ["N", 0.1685, 0.1676, 0.5628], ["N", 0.3321, 0.4987, 0.5637], ["N", 0.4984, 0.8305, 0.563], ["N", 0.4992, 0.3354, 0.5626], ["N", 0.6676, 0.6657, 0.5626], ["N", 0.8375, 0.0047, 0.5629], ["N", 0.6631, 0.1634, 0.564], ["N", 0.8325, 0.5006, 0.5625], ["N", 0.9979, 0.8324, 0.563], ["N", 0.9978, 0.3326, 0.5635], ["Ga", 0.1661, 0.6661, 0.5229], ["Ga", 0.3338, 0.9997, 0.5238], ["Ga", 0.1668, 0.167, 0.5232], ["Ga", 0.3329, 0.4996, 0.5234], ["Ga", 0.499, 0.833, 0.523], ["Ga", 0.4996, 0.3338, 0.5227], ["Ga", 0.6671, 0.6659, 0.5226], ["Ga", 0.8352, 0.0018, 0.5229], ["Ga", 0.6659, 0.1655, 0.5234], ["Ga", 0.8338, 0.5007, 0.5227], ["Ga", 0.9996, 0.8334, 0.5231], ["Ga", 0.9999, 0.3333, 0.5233], ["N", 0.0, 0.5, 0.5098], ["N", 0.1667, 0.8333, 0.5098], ["N", 0.0, 0.0, 0.5098], ["N", 0.1667, 0.3333, 0.5098], ["N", 0.3333, 0.6667, 0.5098], ["N", 0.3333, 0.1667, 0.5098], ["N", 0.5, 0.5, 0.5098], ["N", 0.6667, 0.8333, 0.5098], ["N", 0.5, 0.0, 0.5098], ["N", 0.6667, 0.3333, 0.5098], ["N", 0.8333, 0.6667, 0.5098], ["N", 0.8333, 0.1667, 0.5098], ["Ga", 0.0, 0.5, 0.4696], ["Ga", 0.1667, 0.8333, 0.4696], ["Ga", 0.0, 0.0, 0.4696], ["Ga", 0.1667, 0.3333, 0.4696], ["Ga", 0.3333, 0.6667, 0.4696], ["Ga", 0.3333, 0.1667, 0.4696], ["Ga", 0.5, 0.5, 0.4696], ["Ga", 0.6667, 0.8333, 0.4696], ["Ga", 0.5, 0.0, 0.4696], ["Ga", 0.6667, 0.3333, 0.4696], ["Ga", 0.8333, 0.6667, 0.4696], ["Ga", 0.8333, 0.1667, 0.4696], ["N", 0.1667, 0.6667, 0.4564], ["N", 0.3333, 1.0, 0.4564], ["N", 0.1667, 0.1667, 0.4564], ["N", 0.3333, 0.5, 0.4564], ["N", 0.5, 0.8333, 0.4564], ["N", 0.5, 0.3333, 0.4564], ["N", 0.6667, 0.6667, 0.4564], ["N", 0.8333, 1.0, 0.4564], ["N", 0.6667, 0.1667, 0.4564], ["N", 0.8333, 0.5, 0.4564], ["N", 0.0, 0.8333, 0.4564], ["N", 1.0, 0.3333, 0.4564], ["Ga", 0.1667, 0.6667, 0.4163], ["Ga", 0.3333, 1.0, 0.4163], ["Ga", 0.1667, 0.1667, 0.4163], ["Ga", 0.3333, 0.5, 0.4163], ["Ga", 0.5, 0.8333, 0.4163], ["Ga", 0.5, 0.3333, 0.4163], ["Ga", 0.6667, 0.6667, 0.4163], ["Ga", 0.8333, 1.0, 0.4163], ["Ga", 0.6667, 0.1667, 0.4163], ["Ga", 0.8333, 0.5, 0.4163], ["Ga", 0.0, 0.8333, 0.4163], ["Ga", 1.0, 0.3333, 0.4163], ["N", 0.0, 0.5, 0.4031], ["N", 0.1667, 0.8333, 0.4031], ["N", 0.0, 0.0, 0.4031], ["N", 0.1667, 0.3333, 0.4031], ["N", 0.3333, 0.6667, 0.4031], ["N", 0.3333, 0.1667, 0.4031], ["N", 0.5, 0.5, 0.4031], ["N", 0.6667, 0.8333, 0.4031], ["N", 0.5, 0.0, 0.4031], ["N", 0.6667, 0.3333, 0.4031], ["N", 0.8333, 0.6667, 0.4031], ["N", 0.8333, 0.1667, 0.4031], ["Ga", 0.0, 0.5, 0.3629], ["Ga", 0.1667, 0.8333, 0.3629], ["Ga", 0.0, 0.0, 0.3629], ["Ga", 0.1667, 0.3333, 0.3629], ["Ga", 0.3333, 0.6667, 0.3629], ["Ga", 0.3333, 0.1667, 0.3629], ["Ga", 0.5, 0.5, 0.3629], ["Ga", 0.6667, 0.8333, 0.3629], ["Ga", 0.5, 0.0, 0.3629], ["Ga", 0.6667, 0.3333, 0.3629], ["Ga", 0.8333, 0.6667, 0.3629], ["Ga", 0.8333, 0.1667, 0.3629], ["N", 0.1667, 0.6667, 0.3498], ["N", 0.3333, 1.0, 0.3498], ["N", 0.1667, 0.1667, 0.3498], ["N", 0.3333, 0.5, 0.3498], ["N", 0.5, 0.8333, 0.3498], ["N", 0.5, 0.3333, 0.3498], ["N", 0.6667, 0.6667, 0.3498], ["N", 0.8333, 1.0, 0.3498], ["N", 0.6667, 0.1667, 0.3498], ["N", 0.8333, 0.5, 0.3498], ["N", 0.0, 0.8333, 0.3498], ["N", 1.0, 0.3333, 0.3498], ["H", 0.3333, 1.0, 0.3288], ["H", 0.1667, 0.1667, 0.3288], ["H", 0.3333, 0.5, 0.3288], ["H", 0.5, 0.8333, 0.3288], ["H", 0.6667, 0.6667, 0.3288], ["H", 0.6667, 0.1667, 0.3288], ["H", 0.8333, 0.5, 0.3288], ["H", 0.0, 0.8333, 0.3288], ["H", 1.0, 0.3333, 0.3288], ["Ga", 0.0007, 0.5033, 0.0018], ["Ga", 0.1701, 0.837, 0.9997], ["Ga", 0.9969, 0.9971, 0.0016], ["Ga", 0.168, 0.3326, 0.9991], ["Ga", 0.3364, 0.668, 0.9992], ["Ga", 0.337, 0.1693, 0.0001], ["Ga", 0.4997, 0.5012, 0.9997], ["Ga", 0.6676, 0.8334, 0.0001], ["Ga", 0.5008, 0.001, 0.9995], ["Ga", 0.6691, 0.3308, 0.9996], ["Ga", 0.8306, 0.6652, 0.9998], ["Ga", 0.837, 0.1681, 0.9994], ["N", 0.1711, 0.6701, 0.0129], ["N", 0.336, 0.0031, 0.0131], ["N", 0.1676, 0.1657, 0.0127], ["N", 0.3317, 0.5, 0.013], ["N", 0.5004, 0.8348, 0.0127], ["N", 0.5039, 0.3361, 0.0125], ["N", 0.6649, 0.6663, 0.0136], ["N", 0.8315, 0.001, 0.0139], ["N", 0.6686, 0.1652, 0.013], ["N", 0.8321, 0.4986, 0.0138], ["N", 0.001, 0.8305, 0.0131], ["N", 0.0031, 0.3353, 0.0126], ["Ga", 0.168, 0.6676, 0.0531], ["Ga", 0.3339, 0.0005, 0.0532], ["Ga", 0.167, 0.1668, 0.053], ["Ga", 0.3329, 0.5002, 0.053], ["Ga", 0.5001, 0.8337, 0.0529], ["Ga", 0.5011, 0.3343, 0.0529], ["Ga", 0.6664, 0.6665, 0.0532], ["Ga", 0.8323, 0.0001, 0.0535], ["Ga", 0.667, 0.1664, 0.053], ["Ga", 0.8326, 0.4998, 0.0534], ["Ga", 0.0001, 0.8323, 0.0531], ["Ga", 0.0005, 0.3332, 0.053], ["N", 0.0, 0.5, 0.0665], ["N", 0.1667, 0.8333, 0.0665], ["N", 0.0, 0.0, 0.0665], ["N", 0.1667, 0.3333, 0.0665], ["N", 0.3333, 0.6667, 0.0665], ["N", 0.3333, 0.1667, 0.0665], ["N", 0.5, 0.5, 0.0665], ["N", 0.6667, 0.8333, 0.0665], ["N", 0.5, 0.0, 0.0665], ["N", 0.6667, 0.3333, 0.0665], ["N", 0.8333, 0.6667, 0.0665], ["N", 0.8333, 0.1667, 0.0665], ["Ga", 0.0, 0.5, 0.1067], ["Ga", 0.1667, 0.8333, 0.1067], ["Ga", 0.0, 0.0, 0.1067], ["Ga", 0.1667, 0.3333, 0.1067], ["Ga", 0.3333, 0.6667, 0.1067], ["Ga", 0.3333, 0.1667, 0.1067], ["Ga", 0.5, 0.5, 0.1067], ["Ga", 0.6667, 0.8333, 0.1067], ["Ga", 0.5, 0.0, 0.1067], ["Ga", 0.6667, 0.3333, 0.1067], ["Ga", 0.8333, 0.6667, 0.1067], ["Ga", 0.8333, 0.1667, 0.1067], ["N", 0.1667, 0.6667, 0.1198], ["N", 0.3333, 1.0, 0.1198], ["N", 0.1667, 0.1667, 0.1198], ["N", 0.3333, 0.5, 0.1198], ["N", 0.5, 0.8333, 0.1198], ["N", 0.5, 0.3333, 0.1198], ["N", 0.6667, 0.6667, 0.1198], ["N", 0.8333, 1.0, 0.1198], ["N", 0.6667, 0.1667, 0.1198], ["N", 0.8333, 0.5, 0.1198], ["N", 0.0, 0.8333, 0.1198], ["N", 1.0, 0.3333, 0.1198], ["Ga", 0.1667, 0.6667, 0.16], ["Ga", 0.3333, 1.0, 0.16], ["Ga", 0.1667, 0.1667, 0.16], ["Ga", 0.3333, 0.5, 0.16], ["Ga", 0.5, 0.8333, 0.16], ["Ga", 0.5, 0.3333, 0.16], ["Ga", 0.6667, 0.6667, 0.16], ["Ga", 0.8333, 1.0, 0.16], ["Ga", 0.6667, 0.1667, 0.16], ["Ga", 0.8333, 0.5, 0.16], ["Ga", 0.0, 0.8333, 0.16], ["Ga", 1.0, 0.3333, 0.16], ["N", 0.0, 0.5, 0.1732], ["N", 0.1667, 0.8333, 0.1732], ["N", 0.0, 0.0, 0.1732], ["N", 0.1667, 0.3333, 0.1732], ["N", 0.3333, 0.6667, 0.1732], ["N", 0.3333, 0.1667, 0.1732], ["N", 0.5, 0.5, 0.1732], ["N", 0.6667, 0.8333, 0.1732], ["N", 0.5, 0.0, 0.1732], ["N", 0.6667, 0.3333, 0.1732], ["N", 0.8333, 0.6667, 0.1732], ["N", 0.8333, 0.1667, 0.1732], ["Ga", 0.0, 0.5, 0.2134], ["Ga", 0.1667, 0.8333, 0.2134], ["Ga", 0.0, 0.0, 0.2134], ["Ga", 0.1667, 0.3333, 0.2134], ["Ga", 0.3333, 0.6667, 0.2134], ["Ga", 0.3333, 0.1667, 0.2134], ["Ga", 0.5, 0.5, 0.2134], ["Ga", 0.6667, 0.8333, 0.2134], ["Ga", 0.5, 0.0, 0.2134], ["Ga", 0.6667, 0.3333, 0.2134], ["Ga", 0.8333, 0.6667, 0.2134], ["Ga", 0.8333, 0.1667, 0.2134], ["N", 0.1667, 0.6667, 0.2265], ["N", 0.3333, 1.0, 0.2265], ["N", 0.1667, 0.1667, 0.2265], ["N", 0.3333, 0.5, 0.2265], ["N", 0.5, 0.8333, 0.2265], ["N", 0.5, 0.3333, 0.2265], ["N", 0.6667, 0.6667, 0.2265], ["N", 0.8333, 1.0, 0.2265], ["N", 0.6667, 0.1667, 0.2265], ["N", 0.8333, 0.5, 0.2265], ["N", 0.0, 0.8333, 0.2265], ["N", 1.0, 0.3333, 0.2265], ["H", 0.3333, 1.0, 0.2475], ["H", 0.1667, 0.1667, 0.2475], ["H", 0.3333, 0.5, 0.2475], ["H", 0.5, 0.8333, 0.2475], ["H", 0.6667, 0.6667, 0.2475], ["H", 0.6667, 0.1667, 0.2475], ["H", 0.8333, 0.5, 0.2475], ["H", 0.0, 0.8333, 0.2475], ["H", 1.0, 0.3333, 0.2475], ["O", 0.8562, 0.3237, 0.9185], ["O", 0.708, 0.1211, 0.6659], ["O", 0.3165, 0.6585, 0.853], ["O", 0.5927, 0.1003, 0.8182], ["O", 0.2956, 0.6447, 0.6132], ["Sn", 0.4199, 0.5612, 0.8369], ["O", 0.3845, 0.3586, 0.7231], ["O", 0.7007, 0.9827, 0.9198], ["O", 0.0821, 0.0914, 0.6707], ["Ta", 0.1173, 0.5605, 0.8404], ["Sn", 0.1677, 0.6716, 0.9398], ["Sn", 0.6901, 0.7348, 0.7408], ["O", 0.5469, 0.91, 0.8554], ["O", 0.786, 0.7239, 0.7062], ["Sn", 0.7869, 0.5393, 0.6924], ["O", 0.5501, 0.7794, 0.7299], ["Sn", 0.5944, 0.4935, 0.8791], ["Sn", 0.4674, 0.8817, 0.747], ["Sn", 0.8756, 0.1244, 0.8469], ["O", 0.8638, 0.4678, 0.6605], ["O", 0.2899, 0.7823, 0.7262], ["Ta", 0.8359, 0.9184, 0.9355], ["O", 0.8506, 0.1748, 0.9612], ["O", 0.1589, 0.5116, 0.9205], ["O", 0.534, 0.771, 0.6517], ["O", 0.3256, 0.3026, 0.6604], ["O", 0.7861, 0.9853, 0.8141], ["Sn", 0.037, 0.3101, 0.9299], ["O", 0.358, 0.1815, 0.9619], ["Sn", 0.0708, 0.3754, 0.7912], ["O", 0.9858, 0.6293, 0.9159], ["O", 0.6922, 0.4345, 0.9101], ["O", 0.0313, 0.0028, 0.6139], ["O", 0.389, 0.2469, 0.7711], ["O", 0.4377, 0.4054, 0.8508], ["Sn", 0.5045, 0.3547, 0.6384], ["O", 0.9869, 0.4317, 0.864], ["O", 0.5585, 0.0574, 0.7236], ["O", 0.1132, 0.1555, 0.7269], ["O", 0.1914, 0.304, 0.9064], ["O", 0.346, 0.2002, 0.6142], ["O", 0.7048, 0.8441, 0.6101], ["Sn", 0.0997, 0.1042, 0.8888], ["O", 0.6831, 0.3409, 0.7712], ["Ta", 0.9933, 0.6485, 0.6351], ["Sn", 0.3288, 0.3151, 0.9355], ["Sn", 0.1392, 0.7479, 0.7027], ["O", 0.8363, 0.6647, 0.6154], ["O", 0.5793, 0.2496, 0.6596], ["O", 0.957, 0.4849, 0.6138], ["O", 0.944, 0.8618, 0.9151], ["O", 0.6387, 0.5314, 0.6625], ["Sn", 0.812, 0.3961, 0.8819], ["O", 0.8034, 0.1573, 0.6157], ["O", 0.4656, 0.4804, 0.9115], ["O", 0.8914, 0.2645, 0.8165], ["O", 0.1668, 0.3121, 0.9609], ["Sn", 0.7655, 0.2921, 0.639], ["O", 0.0485, 0.5423, 0.805], ["O", 0.8221, 0.5905, 0.8687], ["O", 0.0693, 0.2004, 0.857], ["O", 0.9608, 0.5888, 0.713], ["Sn", 0.8241, 0.504, 0.9426], ["O", 0.0879, 0.9438, 0.8685], ["O", 0.2709, 0.1264, 0.9134], ["O", 0.3434, 0.6783, 0.9603], ["Sn", 0.5568, 0.1227, 0.8596], ["Ta", 0.5237, 0.0999, 0.6885], ["Sn", 0.6838, 0.1428, 0.9371], ["Sn", 0.6759, 0.6924, 0.6376], ["O", 0.506, 0.0232, 0.9612], ["O", 0.4013, 0.8541, 0.7849], ["O", 0.1097, 0.9103, 0.7034], ["O", 0.9489, 0.9634, 0.966], ["O", 0.4197, 0.9291, 0.6713], ["O", 0.6488, 0.364, 0.7111], ["O", 0.2025, 0.8501, 0.9618], ["Sn", 0.8769, 0.0545, 0.776], ["O", 0.4496, 0.7541, 0.9037], ["O", 0.6654, 0.0123, 0.7721], ["O", 0.5272, 0.5196, 0.6145], ["O", 0.5299, 0.1118, 0.9102], ["O", 0.8585, 0.9015, 0.7536], ["O", 0.7983, 0.8832, 0.659], ["Sn", 0.253, 0.203, 0.6977], ["O", 0.0776, 0.1799, 0.787], ["O", 0.1638, 0.6992, 0.6617], ["O", 0.2247, 0.4433, 0.7646], ["O", 0.1306, 0.7168, 0.8622], ["Sn", 0.6412, 0.8431, 0.8846], ["O", 0.5067, 0.9573, 0.617], ["Sn", 0.4976, 0.6586, 0.9373], ["O", 0.8284, 0.9589, 0.8701], ["Sn", 0.3512, 0.0244, 0.9355], ["O", 0.7562, 0.1858, 0.8694], ["O", 0.46, 0.491, 0.9623], ["O", 0.9634, 0.1045, 0.9184], ["Sn", 0.2378, 0.275, 0.7574], ["O", 0.9005, 0.2487, 0.7647], ["O", 0.3604, 0.9927, 0.8624], ["Sn", 0.3395, 0.8168, 0.8774], ["Sn", 0.5515, 0.3621, 0.7467], ["O", 0.6571, 0.8151, 0.9624], ["O", 0.3728, 0.1187, 0.6969], ["O", 0.0016, 0.5312, 0.9642], ["Sn", 0.3603, 0.784, 0.6416], ["O", 0.636, 0.5597, 0.7573], ["O", 0.5195, 0.701, 0.8081], ["O", 0.627, 0.3284, 0.8614], ["O", 0.2591, 0.8397, 0.9128], ["Sn", 0.5621, 0.8976, 0.8107], ["Sn", 0.6849, 0.9702, 0.639], ["Sn", 0.164, 0.1744, 0.6329], ["O", 0.6823, 0.7398, 0.9157], ["Sn", 0.9447, 0.8912, 0.6844], ["O", 0.1325, 0.7875, 0.6133], ["Sn", 0.9885, 0.76, 0.8855], ["Sn", 0.7291, 0.2156, 0.7881], ["O", 0.1423, 0.3175, 0.6143], ["O", 0.5913, 0.6659, 0.8634], ["O", 0.2067, 0.4537, 0.8251], ["O", 0.9299, 0.7214, 0.6647], ["O", 0.6955, 0.3201, 0.9618], ["O", 0.6529, 0.3377, 0.6123], ["O", 0.797, 0.639, 0.9632]]}, "definitions": "The barrier for holes is the channel's valence edge less the insulator's, and that for electrons is the insulator's conduction edge less the channel's. By our own rule, the glass's valence edge passes over one filled level for every 20 anions, which in oxides usually puts it 0.2 to 0.7 eV under the highest, and with nitrogen can put it further. Its conduction edge passes over up to as many empty levels that are spread over fewer than ten atoms.", "run_times": ["r²SCAN and HSE06 on the channel's crystal (4 atoms): 11 s on 16 vCPUs (Intel Xeon).", "melt, quench and vibrations of the glass with PET-MAD, 6 runs (110 atoms): 2,074 to 2,955 s each on 4 vCPUs (AMD EPYC).", "r²SCAN relaxation of the glass in the DFT code, 6 runs (110 atoms): 148 to 590 s each on 16 vCPUs (AMD EPYC, Intel Xeon).", "levels of the glass in the DFT code, once with HSE06 and twice with dielectric-dependent PBE0, 6 runs (110 atoms): 333 to 994 s each on 16 vCPUs (AMD EPYC, Intel Xeon).", "melt and quench of the insulator on the channel with PET-MAD, 10 runs (293 atoms): 1,100 to 2,008 s each on 16 vCPUs (AMD EPYC).", "r²SCAN relaxation of the stack in the DFT code, 10 runs (383 atoms): 364 to 885 s each on 16 vCPUs (AMD EPYC, Intel Xeon)."]}